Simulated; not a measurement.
{"formula": "ScFe2Al4", "space_group": "I4/mmm", "property": "optical response and colour of a metal", "method": {"name": "r²SCAN", "program": "dft", "known_error": "In our tests on 21 metals, its reflectance near 633 nm missed the measured one by 4 percentage points in the median, but by 19 to 28 in copper, TiN and AuAl₂, and in an earlier test by 38 in VN."}, "notes": ["The spectrum is that of independent particles, without local fields or spin–orbit coupling. The free electrons' damping isn't calculated, but taken as 0.1 eV. The transitions between bands are smeared by 0.1 eV, and their lifetimes, which would smooth peaks and dips, are left out.", "A reflectance is a flat surface's at normal incidence, and the colour is that of its mirror reflection in daylight. They and ε are means over polarisations. The film is free-standing and has that mean ε, and the sunlight is AM1.5G. The sphere is far smaller than the wavelength, and a value for a range is a mean over photon energy.", "These are the figures of the magnetic order that is given, and can change much with that order. The plasma energy and colour can be far off if the moments are false. Its magnetic order, with its orbitals, has less symmetry than the structure, and so adds to any difference between polarisations. Domains, or warmth, would average that part out.", "The lowest plasmon is taken as the first energy at which ε₁ rises through zero with an ε₂ under 2, or under 5 if that zero is sharp. The strongest peak of energy loss can lie far higher. Over 8 eV ε₁ often grazes zero, so the plasmon can be many eV wide, and another zero could have counted. Its energy hasn't been tested against measurement.", "The remaining notes are on the crystal's structure and ground state.", "r²SCAN puts the magnetic metals Cr, Fe and Co too low in energy beside many of their compounds, so one that has been made can seem unstable, most of all where that element is among its competing phases.", "r²SCAN can give a metal moments that are too large, or that the real one lacks, and can choose the wrong order."], "caution": "The crystal's structure or ground state is in some doubt; see the notes after the results.", "values": {"unscreened_plasma_energy_of_free_electrons_eV": 2.39, "polarisation_of_plasmon_and_onset": "across c", "lowest_plasmon_eV": 16.62, "interband_onset_eV": null, "reflectance_percent": {"450 nm": 46, "550 nm": 48, "633 nm": 48, "650 nm": 49}, "permittivity_at_633_nm": {"ε1": 6.1, "ε2": 18}, "interband_ε2": {"0.5 eV": 44, "0.75 eV": 34, "1 eV": 28, "1.25 eV": 27, "1.5 eV": 21, "2 eV": 18, "3 eV": 16, "5 eV": 13}, "colour_CIELAB": {"L*": 75, "a*": -1, "b*": 2, "C*": 2}, "sunlight_absorbed_by_an_opaque_piece_percent": 48, "daylight_through_a_10_nm_film_percent": 24, "width_of_hyperbolic_range_eV": null, "absorption_of_a_small_sphere_in_water_um2_per_um3": {"400 to 700 nm": 12, "700 to 1350 nm": 5.1}, "mean_interband_ε2_from_800_to_2500_nm": 30}, "structure": {"cell": {"a": 6.446, "c": 5.011}, "sites": [["Sc", "2a", 0, 0, 0], ["Fe", "4d", 0, 0.5, 0.25], ["Al", "8h", 0.3002, 0.3002, 0]], "relaxed_in": "r²SCAN", "starting_structure": "a calculated one from the Alexandria database"}, "ground_state": {"method": "r²SCAN", "program": "dft", "energy_above_hull_meV_per_atom": 88, "magnetic_order": "ferrimagnetic", "kind_of_order_is_decided_in_this_method": false}, "notes_on_the_results": {"notes": ["The free electrons' plasma energy is 2.39 eV (2.6 across c and 2.0 along c). The plasmon is given for light polarised across c, where the crystal conducts best. That polarisation's ε₁ first rises through zero at 0.51 eV, but with an ε₂ of 54 that is too damped to count as a plasmon. The lowest zero that is sharp, or has little loss, is the plasmon at 16.62 eV.", "For light polarised across c, the ε₂ of the transitions between bands is already over 1 at 0.3 eV, the lowest energy that is looked at, so no onset is given. A clear window, in which it stays under 1 just above the plasmon, is looked for only where the plasmon lies under 5 eV.", "At 633 nm, depending on the polarisation, the reflectance runs from 46 to 51%, a contrast of 5 points.", "The absorption of a small sphere of it in water has no strong, clear peak between 0.5 and 5 eV, but rises to 40 μm² per μm³ by 5 eV. The sphere's plasmon needs ε₁ near −3.5 and a small ε₂.", "From 3.80 eV to 4.83 eV, ε₁ is negative for one polarisation and positive for another, and that is the widest of several such stretches. But to count as hyperbolic it has to be larger in size than ε₂ in both, and no such range is 0.05 eV wide. Within that stretch it comes nearest at 4.72 eV, where ε is −1.5 + 15i across c and 2.1 + 14i along c.", "The order of its spins splits polarisations that the structure makes alike, so its contrast between polarisations and any hyperbolic range may owe something to that order, and aren't given as values.", "The remaining notes are on the crystal's structure and ground state.", "The magnetic order is undecided, since the lowest states are too close to rank with confidence.", "In its magnetic order, a distortion shifts atoms by up to 0.03 Å, which is averaged out in the structure that is given."]}, "run_times": {"this_property": ["r²SCAN single point with independent-particle optics (14 atoms, 432 k-points, 216-point k-mesh for the optics, 151 bands, k·p interpolation between the k-points, spin-polarised): 2.3 min on 16 vCPUs (Intel Xeon)."]}}